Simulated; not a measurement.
{"formula": "YRhO3", "space_group": "Cmcm", "property": "electric field gradients and quadrupole couplings", "method": {"name": "r²SCAN", "program": "dft", "known_error": "In our tests on 74 crystals, 83 quadrupole couplings of various elements lay typically 10% from the measured ones, and within 25% four times in five, though small ones can be far off."}, "notes": ["The gradients are for atoms at rest. Vzz is the tensor's principal value of largest size. A coupling is the size of eQVzz/h, for the isotope's tabulated quadrupole moment Q (Stone, IAEA, INDC(NDS)-0833, 2021). A site's number counts its element's sites in the structure's order.", "The remaining notes are on the crystal's structure and ground state.", "In our tests on compounds of Rh, Ir, Pd, Pt or Au with oxygen or a halogen, the gap in r²SCAN was typically 30 to 50% narrower than HSE06's, which may itself be too wide."], "caution": "Some of these results are doubtful; see the notes after them.", "values": {"sites": {"Y": {"Vzz_1e21_V_per_m2": -4.12, "asymmetry": 0.72}, "Rh": {"Vzz_1e21_V_per_m2": -10.9, "asymmetry": 0.58}, "O1": {"Vzz_1e21_V_per_m2": -9.11, "asymmetry": 0.86, "Vzz_axis": "along a", "isotope": "17O", "quadrupole_coupling_size_MHz": 5.64, "highest_NQR_line_MHz": 1.53}, "O2": {"Vzz_1e21_V_per_m2": -9.37, "asymmetry": 0.46, "Vzz_axis": "at 89° to its shortest bond (to Rh)", "isotope": "17O", "quadrupole_coupling_size_MHz": 5.8, "highest_NQR_line_MHz": 1.68}}}, "structure": {"cell": {"a": 3.191, "b": 9.586, "c": 7.288}, "sites": [["Y", "4c", 0, 0.247, 0.25], ["Rh", "4a", 0, 0, 0], ["O", "4c", 0, 0.909, 0.25], ["O", "8f", 0, 0.3648, 0.5507]], "relaxed_in": "r²SCAN", "starting_structure": "a calculated one from the Alexandria database"}, "ground_state": {"method": "r²SCAN", "program": "dft", "energy_above_hull_meV_per_atom": 30, "magnetic_order": "none"}, "notes_on_the_results": {"notes": ["By Löwdin's projections, O1's p orbital along the axis of Vzz holds 1.78 electrons, and the two across it 1.59 each on average; O2's p orbital along the axis of Vzz holds 1.79 electrons, and the two across it 1.58 each on average. These counts move charge from anions to cations, so they compare only between sites with like neighbours, and to about 0.03 electron. In our tests such counts followed large changes of a gradient, but not always those of about 10%.", "Where the asymmetry is near 1, Vzz's sign and axis say little.", "The remaining notes are on the crystal's structure and ground state.", "The crystal lies 30 meV per atom above another structure of this formula, one from the Materials Project in space group Pnma."]}, "run_times": {"this_property": ["r²SCAN single point with electric field gradients (10 atoms, 324 k-points): 10 s on 4 vCPUs (AMD EPYC).", "r²SCAN single point (10 atoms, 324 k-points): 12 s on 4 vCPUs (AMD EPYC).", "Together these used 88 vCPU-seconds."]}}